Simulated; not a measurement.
{"formula": "W5Mo", "space_group": "Cmmm", "property": "Bader charges", "method": {"name": "r²SCAN, with Bader's analysis of the density", "program": "our DFT code", "known_error": "In our tests on over 100 crystals, our DFT code's and VASP's mean charges of an element differed by 0.01 e in the median, and by about 0.3 e at most, in perchlorates, where our DFT code's match a calculation with all the electrons."}, "notes": ["A Bader charge is not an oxidation state: in a salt it's usually smaller, and in an alloy it also counts how the atoms share the space.", "Our own script averages the atoms' charges, and gives any maximum of the density on a bond between two like atoms of a non-metal or metalloid to those atoms.", "Electrons between the atoms, as in an electride, count as an atom's unless the density has a maximum there.", "The values leave out spin–orbit coupling."], "values": {"mean_charges_e": {"W": -0.03, "Mo": 0.13}, "mean_basin_volumes_Å3": {"W": 16.1, "Mo": 14.8}}, "structure": {"cell": {"a": 4.478, "b": 13.426, "c": 3.167}, "sites": [["W", "2a", 0, 0, 0], ["W", "4i", 0, 0.3336, 0], ["W", "4j", 0, 0.1667, 0.5], ["Mo", "2c", 0.5, 0, 0.5]], "relaxed_in": "r²SCAN", "starting_structure": "a calculated one from the Alexandria database"}, "ground_state": {"method": "r²SCAN", "program": "our DFT code", "energy_above_hull_meV_per_atom": 2, "magnetic_order": "none"}, "run_times": {"this_property": ["Our DFT code, r²SCAN single point with Bader charges (6 atoms, 936 k-points): 38 s on 4 vCPUs (AMD EPYC)."]}}